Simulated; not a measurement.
{"formula": "Fe4CoSi", "space_group": "P4/mmm", "property": "electric field gradients and quadrupole couplings", "method": {"name": "r²SCAN", "program": "dft", "known_error": "In our tests on 74 crystals, none a known magnet or with a U, 83 quadrupole couplings lay typically 10% from the measured ones, but small ones can be far off, and in four salts with nearly degenerate d orbitals Fe's Mössbauer splittings were mostly 1.6 to 3 times too large."}, "notes": ["The gradients are for atoms at rest. Vzz is the tensor's principal value of largest size. A coupling is the size of eQVzz/h, for the isotope's tabulated quadrupole moment Q (Stone, IAEA, INDC(NDS)-0833, 2021). A site's number counts its element's sites in the structure's order.", "The gradients are those of the magnetic state, whose order, uneven filling of the orbitals or slight distortion can give a site a gradient or an asymmetry that the structure's symmetry forbids. Where it makes a site's atoms differ, the largest is given. An NQR line leaves out the hyperfine field of that order, which would split it.", "The remaining notes are on the crystal's structure and ground state.", "r²SCAN puts the magnetic metals Cr, Fe and Co too low in energy beside many of their compounds, so one that has been made can seem unstable, most of all where that element is among its competing phases.", "r²SCAN can give a metal moments that are too large, or that the real one lacks, and can choose the wrong order."], "caution": "Some of these results are doubtful; see the notes after them.", "structure": {"cell": {"a": 2.846, "c": 8.261}, "sites": [["Fe", "2g", 0, 0, 0.3391], ["Fe", "2h", 0.5, 0.5, 0.1703], ["Co", "1a", 0, 0, 0], ["Si", "1d", 0.5, 0.5, 0.5]], "relaxed_in": "r²SCAN", "starting_structure": "a calculated one from the Alexandria database"}, "values": {"sites": {"Fe1": {"Vzz_1e21_V_per_m2": -0.67, "asymmetry": 0.0}, "Fe2": {"Vzz_1e21_V_per_m2": 1.19, "asymmetry": 0.0}, "Co": {"Vzz_1e21_V_per_m2": -0.39, "asymmetry": 0.0, "Vzz_axis": "along c", "isotope": "59Co", "quadrupole_coupling_size_MHz": 3.95, "highest_NQR_line_MHz": 0.846}, "Si": {"Vzz_1e21_V_per_m2": -0.9, "asymmetry": 0.0}}}, "ground_state": {"method": "r²SCAN", "program": "dft", "energy_above_hull_meV_per_atom": 69, "magnetic_order": "antiferromagnetic"}, "notes_on_the_results": {"notes": ["At Co, a coarser mesh of k-points changes the gradient by 11%.", "By Löwdin's projections, Co's d orbitals hold 7.79 electrons, and dxy + dx²−y² − (dxz + dyz)/2 − dz² is +0.01, with z along the axis of Vzz. These counts move charge from anions to cations, so they compare only between sites with like neighbours, and to about 0.03 electron. A positive imbalance makes Vzz more positive, but uneven p orbitals, which aren't counted, often outweigh it.", "At Fe1, Fe2 and Si, a coarser mesh of k-points may change the gradient by up to a quarter, or by 0.04 × 10²¹ V/m² where it is small.", "The remaining notes are on the crystal's structure and ground state.", "Against the structure on which the magnetic orders were first compared, the lowest one's relaxation strains the crystal by up to 2.4%."]}, "run_times": {"this_property": ["r²SCAN single point with electric field gradients, 2 runs (12 atoms, spin-polarised): 28 s (676 k-points) and 62 s (1,452 k-points) on 16 vCPUs (AMD EPYC).", "r²SCAN single point (12 atoms, 676 k-points, spin-polarised): 38 s on 16 vCPUs (AMD EPYC).", "Together these used 34 vCPU-minutes."]}}